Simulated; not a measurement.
{"material": "monolayer MoSi₂N₄ on Au(100)", "family": "contacts to monolayer semiconductors", "design": {"channel": "MoSi2N4", "contact": "Au", "face": "(100)"}, "system": "monolayer MoSi₂N₄ on Au(100)", "channel": "MoSi₂N₄", "contact": "Au", "contact_structure": "fcc", "contact_face": "(100)", "method": "One unstrained sheet on a slab of the contact, relaxed in r²SCAN+rVV10 by our DFT code, with 0.1 eV of Gaussian smearing, from a structure that the learned potential PET-MAD had chosen and relaxed. The free sheet's HSE06 band edges, with spin–orbit shifts from r²SCAN in VASP, are placed by the electrostatic potential at the sheet's innermost atoms. The values are the cells' weighted mean.", "check_against_measurements": {"summary": "Against published spectra of 18 monolayers on clean conductors (such as those of Bruix et al.), hole barriers were 0.20 eV off (root mean square, and 0.64 at worst), and the change from one channel to another 0.13 eV off, while three monolayer transistors' electron barriers (Xing et al. and Liu et al.) were 0.16 to 0.63 eV under the calculated ones. The change from one contact to another is much less sure: in those spectra it was 0.23 eV off, no better than predicting no change (0.20), and in devices, mostly of thicker flakes that were calculated as one sheet, it was 0.34 eV off against 0.42, a gain that rests on one laboratory's series, with only 5 of 14 large calculated changes measured at half their size or more. One more measured contact gave no result, as its relaxation didn't settle. A later comparison, with one spectrum each of MoSSe, WSSe, PtTe₂, phosphorene, arsenene and PbI₂ (such as that of Sakano et al.), was worse: their hole barriers were 0.38 eV off (0.73 for phosphorene), and a change of channel 0.41 eV, against 0.73 for predicting none. Beyond those, only the dichalcogenides of Mo and W, PtSe₂, InSe and GaSe were compared. The other properties, the metallic compounds and most of the other contacts weren't.", "properties": {"electron barrier": {"bar": "missed, with an error of 0.23 eV in a change of contact in spectra, against 0.20 for predicting no change, though it met the bar in devices and, over all the spectra, for a change of channel", "least_change_taken_as_resolved": "0.45 eV"}, "hole barrier": {"bar": "missed, with an error of 0.23 eV in a change of contact in spectra, against 0.20 for predicting no change, though it met the bar in devices and, over all the spectra, for a change of channel", "least_change_taken_as_resolved": "0.45 eV"}}, "failed": {"a barrier's change between two contacts, against spectra": "an error in a change of 0.23 eV, against a bar of 0.40 and 0.20 for predicting no change, though it beat that against devices"}}, "limits": "This is an ideal, clean and static contact to an undoped sheet, unlike a metal that is evaporated straight onto one. The free sheet's edges are moved rigidly, which leaves out the contact's screening of the gap and the mixing of their states. Barriers read from transistors can be far lower. Only pure Fe, Co and Ni have spin, and no charge density wave is looked for, though a contact's free top layer can relax into one. The sheet can shift one thin slab's work function by up to about 0.3 eV.", "definitions": "The electron barrier is the sheet's conduction edge less the Fermi level, and the hole barrier the Fermi level less its valence edge. The spacing is between the two facing planes of atoms. The work of separation parts the two without letting either relax.", "free_sheet": {"structure": "MoSi₂N₄ type (α₁)", "lattice_A": [2.889, 2.889], "ionisation_energy_eV": 5.873, "electron_affinity_eV": 3.496}, "values": {"electron_barrier_eV": 0.88, "hole_barrier_eV": 1.497, "work_function_of_slab_underside_eV": 5.141, "vacuum_level_change_on_adding_sheet_eV": -0.766, "rigid_work_of_separation_J_per_m2": 0.486, "spacing_between_outer_planes_A": 3.108}, "cells": [{"contact_thickness": "5 planes", "contact_strains": [-0.0034, -0.0136], "area_A2": 57.84, "weight": 0.5, "values": {"electron_barrier_eV": 0.879, "hole_barrier_eV": 1.498, "work_function_of_slab_underside_eV": 5.132, "vacuum_level_change_on_adding_sheet_eV": -0.759, "rigid_work_of_separation_J_per_m2": 0.486, "spacing_between_outer_planes_A": 3.112}, "largest_force_eV_per_A": 0.019, "structure_from_learned_potential": {"cell_A": [[2.889, 0.0, 0.0], [0.0, 20.018, 0.0], [0.0, 0.0, 32.551]], "symbols": ["Mo", "N", "Si", "N", "N", "Si", "N", "Mo", "N", "Si", "N", "N", "Si", "N", "Mo", "N", "Si", "N", "N", "Si", "N", "Mo", "N", "Si", "N", "N", "Si", "N", "Mo", "N", "Si", "N", "N", "Si", "N", "Mo", "N", "Si", "N", "N", "Si", "N", "Mo", "N", "Si", "N", "N", "Si", "N", "Mo", "N", "Si", "N", "N", "Si", "N", "Au", "Au", "Au", "Au", "Au", "Au", "Au", "Au", "Au", "Au", "Au", "Au", "Au", "Au", "Au", "Au", "Au", "Au", "Au", "Au", "Au", "Au", "Au", "Au", "Au", "Au", "Au", "Au", "Au", "Au", "Au", "Au", "Au", "Au", "Au"], "positions_A": [[-0.003, 2.437, 22.044], [-0.004, 4.106, 23.302], [-0.003, 4.106, 25.037], [1.442, 3.273, 25.543], [-0.004, 4.107, 20.779], [-0.002, 4.101, 19.044], [1.443, 3.266, 18.556], [1.442, 4.938, 22.041], [1.441, 6.608, 23.3], [1.441, 6.608, 25.035], [2.886, 5.775, 25.54], [1.441, 6.607, 20.779], [1.443, 6.606, 19.046], [2.888, 5.771, 18.546], [-0.003, 7.441, 22.04], [-0.004, 9.109, 23.302], [-0.003, 9.109, 25.037], [1.442, 8.275, 25.541], [-0.004, 9.114, 20.781], [-0.002, 9.11, 19.046], [1.442, 8.275, 18.557], [1.442, 9.944, 22.044], [1.44, 11.611, 23.306], [1.441, 11.611, 25.041], [2.886, 10.776, 25.544], [1.44, 11.613, 20.786], [1.442, 11.616, 19.051], [2.887, 10.781, 18.556], [-0.004, 12.446, 22.048], [-0.005, 14.113, 23.312], [-0.004, 14.113, 25.046], [1.441, 13.278, 25.549], [-0.005, 14.118, 20.792], [-0.003, 14.117, 19.057], [1.441, 13.284, 18.57], [1.441, 14.948, 22.052], [1.44, 16.617, 23.313], [1.441, 16.616, 25.047], [2.886, 15.782, 25.551], [1.44, 16.616, 20.793], [1.442, 16.618, 19.058], [2.886, 15.786, 18.566], [-0.004, 17.45, 22.052], [-0.005, 19.12, 23.311], [-0.004, 19.118, 25.045], [1.441, 18.285, 25.551], [-0.005, 19.12, 20.79], [-0.003, 19.116, 19.054], [1.442, 18.284, 18.57], [1.441, 19.952, 22.05], [1.44, 21.623, 23.306], [1.441, 21.621, 25.041], [2.886, 20.789, 25.547], [1.44, 21.619, 20.785], [1.442, 21.617, 19.052], [2.887, 20.784, 18.557], [0.002, 17.158, 15.442], [0.003, 14.295, 15.431], [0.002, 11.438, 15.446], [-0.001, 8.583, 15.429], [0.002, 5.727, 15.454], [-0.001, 2.869, 15.435], [0.002, 0.002, 15.451], [1.445, 18.588, 13.356], [1.445, 15.728, 13.356], [1.445, 12.868, 13.356], [1.445, 10.009, 13.356], [1.445, 7.149, 13.356], [1.445, 4.29, 13.356], [1.445, 1.43, 13.356], [0.0, 0.0, 11.236], [0.0, 17.158, 11.236], [0.0, 14.298, 11.236], [0.0, 11.439, 11.236], [0.0, 8.579, 11.236], [0.0, 5.719, 11.236], [0.0, 2.86, 11.236], [1.445, 1.43, 9.102], [1.445, 18.588, 9.102], [1.445, 15.728, 9.102], [1.445, 12.868, 9.102], [1.445, 10.009, 9.102], [1.445, 7.149, 9.102], [1.445, 4.29, 9.102], [0.0, 2.86, 7.0], [0.0, 0.0, 7.0], [0.0, 17.158, 7.0], [0.0, 14.298, 7.0], [0.0, 11.439, 7.0], [0.0, 8.579, 7.0], [0.0, 5.719, 7.0]]}, "structure_after_dft": {"cell_A": [[2.889, 0.0, 0.0], [0.0, 20.018, 0.0], [0.0, 0.0, 32.551]], "symbols": ["Mo", "N", "Si", "N", "N", "Si", "N", "Mo", "N", "Si", "N", "N", "Si", "N", "Mo", "N", "Si", "N", "N", "Si", "N", "Mo", "N", "Si", "N", "N", "Si", "N", "Mo", "N", "Si", "N", "N", "Si", "N", "Mo", "N", "Si", "N", "N", "Si", "N", "Mo", "N", "Si", "N", "N", "Si", "N", "Mo", "N", "Si", "N", "N", "Si", "N", "Au", "Au", "Au", "Au", "Au", "Au", "Au", "Au", "Au", "Au", "Au", "Au", "Au", "Au", "Au", "Au", "Au", "Au", "Au", "Au", "Au", "Au", "Au", "Au", "Au", "Au", "Au", "Au", "Au", "Au", "Au", "Au", "Au", "Au", "Au"], "positions_A": [[-0.01, 2.429, 22.003], [-0.01, 4.098, 23.247], [-0.01, 4.098, 24.982], [1.435, 3.265, 25.479], [-0.01, 4.097, 20.756], [-0.01, 4.094, 19.022], [1.434, 3.26, 18.535], [1.435, 4.931, 22.001], [1.435, 6.6, 23.246], [1.435, 6.6, 24.981], [2.879, 5.766, 25.477], [1.434, 6.598, 20.754], [1.434, 6.601, 19.02], [2.879, 5.764, 18.526], [-0.01, 7.434, 22.001], [-0.01, 9.1, 23.248], [-0.01, 9.101, 24.983], [1.435, 8.267, 25.479], [-0.01, 9.104, 20.758], [-0.01, 9.104, 19.024], [1.434, 8.269, 18.536], [1.435, 9.936, 22.005], [1.435, 11.602, 23.252], [1.435, 11.603, 24.987], [2.88, 10.768, 25.482], [1.435, 11.604, 20.762], [1.434, 11.608, 19.028], [2.879, 10.774, 18.536], [-0.01, 12.438, 22.008], [-0.01, 14.105, 23.256], [-0.01, 14.105, 24.99], [1.435, 13.27, 25.485], [-0.01, 14.107, 20.767], [-0.01, 14.107, 19.032], [1.434, 13.274, 18.545], [1.435, 14.94, 22.012], [1.435, 16.609, 23.256], [1.435, 16.608, 24.99], [2.879, 15.774, 25.486], [1.435, 16.607, 20.767], [1.434, 16.608, 19.033], [2.879, 15.775, 18.545], [-0.01, 17.442, 22.011], [-0.01, 19.112, 23.254], [-0.01, 19.111, 24.988], [1.435, 18.277, 25.485], [-0.01, 19.11, 20.764], [-0.01, 19.106, 19.03], [1.434, 18.274, 18.545], [1.435, 19.944, 22.008], [1.435, 21.614, 23.25], [1.435, 21.614, 24.984], [2.879, 20.78, 25.482], [1.434, 21.61, 20.759], [1.434, 21.609, 19.025], [2.879, 20.774, 18.535], [0.0, 17.158, 15.424], [0.0, 14.296, 15.421], [-0.0, 11.438, 15.433], [0.0, 8.578, 15.418], [-0.0, 5.72, 15.436], [0.0, 2.861, 15.418], [-0.0, -0.0, 15.43], [1.445, 18.588, 13.371], [1.445, 15.728, 13.371], [1.445, 12.868, 13.371], [1.445, 10.009, 13.371], [1.445, 7.149, 13.371], [1.445, 4.29, 13.371], [1.445, 1.43, 13.371], [0.0, 0.0, 11.294], [0.0, 17.158, 11.294], [0.0, 14.298, 11.294], [0.0, 11.439, 11.294], [0.0, 8.579, 11.294], [0.0, 5.719, 11.294], [0.0, 2.86, 11.294], [1.445, 1.43, 9.216], [1.445, 18.588, 9.216], [1.445, 15.728, 9.216], [1.445, 12.868, 9.216], [1.445, 10.009, 9.216], [1.445, 7.149, 9.216], [1.445, 4.29, 9.216], [0.0, 2.86, 7.162], [0.0, 0.0, 7.162], [0.0, 17.158, 7.162], [0.0, 14.298, 7.162], [0.0, 11.439, 7.162], [0.0, 8.579, 7.162], [0.0, 5.719, 7.162]]}}, {"contact_thickness": "6 planes", "contact_strains": [-0.0034, -0.0136], "area_A2": 57.84, "weight": 0.5, "values": {"electron_barrier_eV": 0.882, "hole_barrier_eV": 1.495, "work_function_of_slab_underside_eV": 5.151, "vacuum_level_change_on_adding_sheet_eV": -0.774, "rigid_work_of_separation_J_per_m2": 0.487, "spacing_between_outer_planes_A": 3.103}, "largest_force_eV_per_A": 0.01, "structure_from_learned_potential": {"cell_A": [[2.889, 0.0, 0.0], [0.0, 20.018, 0.0], [0.0, 0.0, 34.669]], "symbols": ["Mo", "N", "Si", "N", "N", "Si", "N", "Mo", "N", "Si", "N", "N", "Si", "N", "Mo", "N", "Si", "N", "N", "Si", "N", "Mo", "N", "Si", "N", "N", "Si", "N", "Mo", "N", "Si", "N", "N", "Si", "N", "Mo", "N", "Si", "N", "N", "Si", "N", "Mo", "N", "Si", "N", "N", "Si", "N", "Mo", "N", "Si", "N", "N", "Si", "N", "Au", "Au", "Au", "Au", "Au", "Au", "Au", "Au", "Au", "Au", "Au", "Au", "Au", "Au", "Au", "Au", "Au", "Au", "Au", "Au", "Au", "Au", "Au", "Au", "Au", "Au", "Au", "Au", "Au", "Au", "Au", "Au", "Au", "Au", "Au", "Au", "Au", "Au", "Au", "Au", "Au", "Au"], "positions_A": [[2.885, 19.62, 24.165], [2.884, 21.289, 25.424], [2.885, 21.288, 27.159], [4.33, 20.456, 27.665], [2.884, 21.29, 22.9], [2.887, 21.285, 21.165], [4.331, 20.45, 20.676], [4.33, 22.122, 24.163], [4.329, 23.791, 25.423], [4.329, 23.79, 27.158], [5.774, 22.957, 27.663], [4.329, 23.79, 22.901], [4.331, 23.789, 21.168], [5.776, 22.955, 20.668], [2.885, 24.624, 24.162], [2.884, 26.292, 25.424], [2.885, 26.292, 27.159], [4.33, 25.458, 27.664], [2.884, 26.296, 22.902], [2.886, 26.293, 21.167], [4.331, 25.458, 20.678], [4.33, 27.127, 24.165], [4.329, 28.795, 25.426], [4.329, 28.794, 27.162], [5.774, 27.96, 27.666], [4.329, 28.796, 22.905], [4.331, 28.798, 21.17], [5.776, 27.964, 20.675], [2.885, 29.629, 24.167], [2.884, 31.296, 25.43], [2.885, 31.296, 27.164], [4.33, 30.462, 27.669], [2.884, 31.301, 22.909], [2.887, 31.299, 21.174], [4.331, 30.466, 20.688], [4.33, 32.131, 24.17], [4.329, 33.8, 25.43], [4.329, 33.799, 27.165], [5.774, 32.965, 27.67], [4.329, 33.799, 22.909], [4.332, 33.801, 21.175], [5.776, 32.968, 20.682], [2.885, 34.633, 24.169], [2.884, 36.302, 25.429], [2.885, 36.301, 27.164], [4.33, 35.468, 27.67], [2.885, 36.303, 22.908], [2.887, 36.3, 21.172], [4.331, 35.467, 20.687], [4.33, 37.135, 24.168], [4.329, 38.806, 25.426], [4.329, 38.804, 27.161], [5.774, 37.971, 27.667], [4.329, 38.802, 22.905], [4.331, 38.801, 21.171], [5.776, 37.968, 20.676], [0.001, 17.161, 17.575], [0.002, 14.299, 17.567], [-0.001, 11.436, 17.557], [0.003, 8.579, 17.572], [0.0, 5.725, 17.555], [0.003, 2.868, 17.58], [0.001, 0.01, 17.561], [1.445, 18.588, 15.483], [1.445, 15.728, 15.483], [1.445, 12.868, 15.483], [1.445, 10.009, 15.483], [1.445, 7.149, 15.483], [1.445, 4.29, 15.483], [1.445, 1.43, 15.483], [0.0, 0.0, 13.362], [0.0, 17.158, 13.362], [0.0, 14.298, 13.362], [0.0, 11.439, 13.362], [0.0, 8.579, 13.362], [0.0, 5.719, 13.362], [0.0, 2.86, 13.362], [1.445, 1.43, 11.234], [1.445, 18.588, 11.234], [1.445, 15.728, 11.234], [1.445, 12.868, 11.234], [1.445, 10.009, 11.234], [1.445, 7.149, 11.234], [1.445, 4.29, 11.234], [0.0, 2.86, 9.101], [0.0, 0.0, 9.101], [0.0, 17.158, 9.101], [0.0, 14.298, 9.101], [0.0, 11.439, 9.101], [0.0, 8.579, 9.101], [0.0, 5.719, 9.101], [1.445, 4.29, 7.0], [1.445, 1.43, 7.0], [1.445, 18.588, 7.0], [1.445, 15.728, 7.0], [1.445, 12.868, 7.0], [1.445, 10.009, 7.0], [1.445, 7.149, 7.0]]}, "structure_after_dft": {"cell_A": [[2.889, 0.0, 0.0], [0.0, 20.018, 0.0], [0.0, 0.0, 34.669]], "symbols": ["Mo", "N", "Si", "N", "N", "Si", "N", "Mo", "N", "Si", "N", "N", "Si", "N", "Mo", "N", "Si", "N", "N", "Si", "N", "Mo", "N", "Si", "N", "N", "Si", "N", "Mo", "N", "Si", "N", "N", "Si", "N", "Mo", "N", "Si", "N", "N", "Si", "N", "Mo", "N", "Si", "N", "N", "Si", "N", "Mo", "N", "Si", "N", "N", "Si", "N", "Au", "Au", "Au", "Au", "Au", "Au", "Au", "Au", "Au", "Au", "Au", "Au", "Au", "Au", "Au", "Au", "Au", "Au", "Au", "Au", "Au", "Au", "Au", "Au", "Au", "Au", "Au", "Au", "Au", "Au", "Au", "Au", "Au", "Au", "Au", "Au", "Au", "Au", "Au", "Au", "Au", "Au"], "positions_A": [[2.877, 19.611, 24.107], [2.877, 21.28, 25.35], [2.877, 21.28, 27.085], [4.322, 20.446, 27.582], [2.877, 21.28, 22.86], [2.877, 21.276, 21.126], [4.322, 20.442, 20.639], [4.322, 22.113, 24.105], [4.322, 23.781, 25.349], [4.322, 23.781, 27.084], [5.767, 22.948, 27.58], [4.322, 23.78, 22.858], [4.322, 23.783, 21.125], [5.767, 22.946, 20.631], [2.877, 24.615, 24.104], [2.877, 26.282, 25.352], [2.877, 26.283, 27.087], [4.322, 25.448, 27.582], [2.877, 26.286, 22.862], [2.877, 26.286, 21.127], [4.322, 25.451, 20.639], [4.322, 27.118, 24.108], [4.322, 28.784, 25.356], [4.322, 28.784, 27.09], [5.766, 27.95, 27.585], [4.322, 28.786, 22.866], [4.322, 28.791, 21.132], [5.767, 27.956, 20.639], [2.877, 29.62, 24.112], [2.877, 31.286, 25.36], [2.877, 31.287, 27.094], [4.322, 30.452, 27.589], [2.877, 31.289, 22.871], [2.877, 31.29, 21.136], [4.322, 30.457, 20.65], [4.322, 32.122, 24.116], [4.322, 33.79, 25.361], [4.322, 33.79, 27.095], [5.766, 32.955, 27.591], [4.322, 33.789, 22.872], [4.322, 33.79, 21.138], [5.767, 32.958, 20.65], [2.877, 34.624, 24.116], [2.877, 36.293, 25.358], [2.877, 36.293, 27.093], [4.322, 35.459, 27.59], [2.877, 36.292, 22.869], [2.877, 36.288, 21.135], [4.322, 35.456, 20.65], [4.322, 37.126, 24.112], [4.322, 38.796, 25.354], [4.322, 38.795, 27.088], [5.767, 37.962, 27.586], [4.322, 38.792, 22.864], [4.322, 38.791, 21.13], [5.767, 37.957, 20.64], [-0.0, 17.158, 17.543], [0.0, 14.298, 17.537], [0.001, 11.437, 17.535], [-0.0, 8.579, 17.546], [0.001, 5.719, 17.532], [-0.001, 2.86, 17.549], [0.0, 0.001, 17.531], [1.445, 18.588, 15.487], [1.445, 15.728, 15.487], [1.445, 12.868, 15.487], [1.445, 10.009, 15.487], [1.445, 7.149, 15.487], [1.445, 4.29, 15.487], [1.445, 1.43, 15.487], [0.0, 0.0, 13.409], [0.0, 17.158, 13.409], [0.0, 14.298, 13.409], [0.0, 11.439, 13.409], [0.0, 8.579, 13.409], [0.0, 5.719, 13.409], [0.0, 2.86, 13.409], [1.445, 1.43, 11.328], [1.445, 18.588, 11.328], [1.445, 15.728, 11.328], [1.445, 12.868, 11.328], [1.445, 10.009, 11.328], [1.445, 7.149, 11.328], [1.445, 4.29, 11.328], [0.0, 2.86, 9.25], [0.0, 0.0, 9.25], [0.0, 17.158, 9.25], [0.0, 14.298, 9.25], [0.0, 11.439, 9.25], [0.0, 8.579, 9.25], [0.0, 5.719, 9.25], [1.445, 4.29, 7.197], [1.445, 1.43, 7.197], [1.445, 18.588, 7.197], [1.445, 15.728, 7.197], [1.445, 12.868, 7.197], [1.445, 10.009, 7.197], [1.445, 7.149, 7.197]]}}], "run_times": ["starting structure from the learned potential PET-MAD, 2 runs (91 to 98 atoms): 55 to 57 s each on 16 vCPUs (Intel Xeon).", "r²SCAN+rVV10 relaxation in our DFT code (91 atoms): 4,432 s on 16 vCPUs (Intel Xeon).", "r²SCAN+rVV10 single point in our DFT code, 2 runs (91 to 98 atoms): 143 to 208 s each on 60 vCPUs (AMD EPYC).", "r²SCAN+rVV10 single points on the whole and its two parts in our DFT code (91 atoms): 299 s on 16 vCPUs (AMD EPYC).", "r²SCAN+rVV10 relaxation in our DFT code (98 atoms): 691 s on 60 vCPUs (AMD EPYC).", "r²SCAN+rVV10 single points on the whole and its two parts in our DFT code (98 atoms): 197 s on 60 vCPUs (AMD EPYC)."]}